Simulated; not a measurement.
{"formula": "TiSnO4", "space_group": "Cmmm", "property": "phonon spectrum", "method": {"name": "harmonic phonons by finite displacements in r²SCAN", "program": "Our DFT code for the forces and phonopy 4.13 for the dynamical matrices, with our own scripts for the force constants, their interpolation and the sums", "known_error": "In our tests of r²SCAN, 11 of 136 crystals with a measured structure had an imaginary mode, and in 7 crystals whose lowest mode was at 20i to 73i cm⁻¹, VASP's lay within 9 cm⁻¹ of it. Those tests had phonopy's usual interpolation, and not this one, which hasn't been tested against measurement. It's least sure for the softest sound waves, which it can make too stiff or too soft, above all in layers, chains or molecules."}, "notes": ["The force constants are from frozen waves at 8 distinct wavevectors, on a superlattice that is at least 11 Å across.", "The LO–TO splitting is from Born charges and ε∞ found by perturbation theory in our DFT code with r²SCAN.", "The optical frequencies at Γ are without the shift of the longitudinal modes.", "The zone's boundary is listed only where a wave doubles the cell.", "A negative frequency is an imaginary one.", "Wavevectors q are in the reciprocal axes of the conventional cell.", "The values leave out spin–orbit coupling.", "The remaining notes are on the crystal's structure and ground state.", "The gap in r²SCAN is typically 20 to 30% too narrow, by our tests."], "caution": "Some of these results are doubtful; see the notes after them.", "structure": {"cell": {"a": 6.619, "b": 6.643, "c": 3.071}, "sites": [["Ti", "2a", 0, 0, 0], ["Sn", "2c", 0.5, 0, 0.5], ["O", "4g", 0.2969, 0, 0], ["O", "4j", 0, 0.1871, 0.5]], "relaxed_in": "r²SCAN", "starting_structure": "a calculated one from the Materials Project"}, "values": {"has_imaginary_modes": true, "most_imaginary_frequency_cm-1": -104, "most_imaginary_at": "Γ", "highest_frequency_cm-1": 810, "optical_frequencies_at_gamma_cm-1": [-104, 134, 245, 254, 258, 346, 355, 409, 412, 490, 533, 537, 547, 610, 785], "highest_longitudinal_frequency_at_gamma_cm-1": 805, "frequencies_at_zone_boundary_cm-1": {"q = (1/2, 1/2, 0)": [-93, 120, 166, 190, 204, 240, 253, 261, 320, 371, 391, 410, 488, 529, 546, 617, 780, 783], "q = (1, 0, 0)": [-90, 90, 91, 117, 248, 264, 265, 265, 317, 364, 420, 427, 492, 530, 534, 566, 751, 772], "q = (1, 0, 1/2)": [-90, 108, 149, 186, 264, 276, 293, 309, 326, 444, 444, 474, 485, 512, 539, 601, 685, 738], "q = (1/2, 1/2, 1/2)": [-61, 120, 146, 196, 221, 283, 286, 313, 347, 428, 453, 461, 489, 585, 638, 646, 660, 670], "q = (0, 0, 1/2)": [-58, 135, 170, 274, 276, 292, 306, 321, 326, 363, 413, 477, 544, 578, 587, 587, 677, 713]}, "dispersion_cm-1": {"(ζ, 0, 0)": {"ζ = 0": [-104, 0, 0, 0, 134, 245, 254, 312, 346, 409, 412, 441, 490, 537, 547, 610, 785, 805], "ζ = 1/4*": [-92, 38, 67, 109, 153, 248, 251, 295, 346, 405, 409, 435, 491, 540, 546, 604, 781, 809], "ζ = 1/2*": [-79, 69, 113, 190, 193, 244, 245, 261, 341, 387, 412, 430, 490, 543, 549, 583, 770, 804], "ζ = 3/4*": [-84, 86, 120, 149, 229, 249, 258, 266, 327, 370, 417, 430, 490, 538, 547, 561, 760, 782], "ζ = 1": [-90, 90, 91, 117, 248, 264, 265, 265, 317, 364, 420, 427, 492, 530, 534, 566, 751, 772]}, "(0, ζ, 0)": {"ζ = 0": [-104, 0, 0, 0, 134, 254, 258, 346, 355, 357, 409, 412, 490, 533, 547, 610, 744, 785], "ζ = 1/4*": [-111, 38, 50, 107, 152, 260, 263, 324, 348, 353, 405, 412, 490, 534, 547, 597, 750, 785], "ζ = 5/12*": [-114, 59, 78, 164, 176, 269, 272, 290, 338, 347, 400, 413, 490, 535, 546, 583, 754, 784], "ζ = 1/2*": [-112, 68, 89, 180, 190, 273, 273, 277, 332, 344, 399, 415, 491, 535, 545, 577, 756, 782], "ζ = 3/4*": [-98, 85, 111, 144, 230, 256, 272, 286, 316, 351, 408, 422, 491, 532, 539, 568, 754, 776], "ζ = 1": [-90, 90, 91, 117, 248, 264, 265, 265, 317, 364, 420, 427, 492, 530, 534, 566, 751, 772]}, "(0, 0, ζ)": {"ζ = 0": [0, 0, 0, 134, 168, 245, 258, 346, 355, 409, 412, 490, 511, 533, 537, 610, 722, 785], "ζ = 1/8*": [53, 68, 121, 151, 215, 248, 259, 333, 347, 401, 405, 507, 521, 530, 532, 610, 715, 780], "ζ = 1/4*": [88, 112, 192, 223, 259, 272, 284, 306, 327, 381, 383, 508, 530, 539, 549, 610, 697, 761], "ζ = 3/8*": [78, 130, 201, 245, 271, 286, 294, 314, 347, 367, 382, 488, 538, 557, 577, 605, 681, 731], "ζ = 1/2": [-58, 135, 170, 274, 276, 292, 306, 321, 326, 363, 413, 477, 544, 578, 587, 587, 677, 713]}}, "density_of_states": {"bin_width_cm-1": 50, "percent_of_modes": [0, 3, 8, 7, 8, 11, 11, 8, 7, 6, 7, 7, 5, 3, 4, 4, 0], "percent_imaginary": 1.3}, "mean_frequency_cm-1": null, "zero_point_energy_meV_per_atom": null, "vibrational_entropy_J_per_K_mol_atoms": null, "isochoric_heat_capacity_J_per_K_mol_atoms": null}, "ground_state": {"method": "r²SCAN", "program": "our DFT code", "energy_above_hull_meV_per_atom": 25, "magnetic_order": "none"}, "notes_on_the_results": {"notes": ["For the interpolation, each force constant, apart from the dipoles' part, which is summed by Ewald's method, is shared among its pair's periodic images, with weights that fall as the seventh power of their distance, and the shares are then adjusted to meet Born and Huang's conditions of rotational invariance and zero stress. That leaves the modes at the superlattice's own wavevectors as they were calculated.", "There are imaginary modes at 6 of the 8 wavevectors that were calculated. The lowest calculated mode is 104i cm⁻¹ at Γ. It has 78% of its kinetic energy on Ti and 13% on O, and moves the atoms mostly along c. Ti moves furthest. So the crystal would distort at 0 K, unless zero-point motion prevents it. Heat can make such a structure stable, which harmonic phonons can't show.", "The sums over the modes don't count as values, since they need every mode to be real. With every imaginary mode, which is 1.3% of all, taken as a real one of the same size, the sums over the zone give a mean frequency of 383 cm⁻¹, a zero-point energy of 71.3 meV per atom, and at 298 K an entropy of 17.5 and a heat capacity of 18.5 J/(K·mol of atoms).", "The dispersion's lines are in the reciprocal axes of the conventional cell, and run from Γ up to the wave that doubles the primitive cell. A point with * is interpolated, which is least sure for the lowest branches, and can make a real mode imaginary, or an imaginary one real. At ζ = 0 the longitudinal modes have their shift for that direction. A mode with * that lies below the lowest calculated one may be the interpolation's own error."]}, "run_times": {"this_property": ["Our DFT code, r²SCAN single point, 9 runs (6 atoms, 432 k-points): 7 to 17 s each on 4 vCPUs (AMD EPYC), summing to 2.1 min.", "Our DFT code, r²SCAN single point, 35 runs: from 8 s (12 atoms, 216 k-points) to 21 s (24 atoms, 108 k-points) on 16 vCPUs (AMD EPYC), summing to 7.3 min.", "Our DFT code, r²SCAN DFPT permittivity and Born charges with their ground state (6 atoms, 192 k-points, further k-points of its own for the field's response): 12 s on 4 vCPUs (AMD EPYC).", "phonopy, phonon spectrum and thermal properties from given force constants (6 atoms): 2 s on 4 vCPUs (AMD EPYC).", "phonopy, phonon spectrum and thermal properties from given force constants (6 atoms): 8 s on 1 vCPU (Intel Xeon).", "phonopy, phonon density of states from given force constants (6 atoms): 3 s on 1 vCPU (Intel Xeon).", "phonopy, phonon dispersion from given force constants (6 atoms): 1 s on 1 vCPU (Intel Xeon).", "Together these used 2.1 vCPU-hours."]}}